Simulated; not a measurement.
{"formula": "Ag3NbTe2S2", "space_group": "Cmm2", "property": "electronic permittivity and Born charges", "method": {"name": "HSE06 perturbation theory, with the ions held, on the structure from r²SCAN+rVV10", "program": "dft", "known_error": "In our tests of HSE06 on 19 crystals without moments, the electronic permittivity was typically 2% from the measured one, and at worst 35% too low."}, "notes": ["The indices and the reflectance, at normal incidence, hold well below the gap and above the vibrations, and the polarisability is by Clausius and Mossotti's relation. A single permittivity is a mean over directions, and the single index and the reflectance follow from the mean electronic permittivity. The principal indices are listed lowest first, and the birefringence is their spread.", "Tensors have x along a and y in the plane of a and b, and a Born tensor is that of the atom at its site's listed position, with a row for each direction of the field. An element's sites are numbered in the structure's order.", "The structure's stability wasn't tested in HSE06.", "The values leave out spin–orbit coupling.", "The remaining notes are on the crystal's structure and ground state.", "r²SCAN+rVV10 puts Cu's and Ag's filled d levels too high, so such a compound's gap is typically 0.6 to 1.1 eV too narrow, and can close."], "caution": "Some of these results are doubtful; see the notes after them.", "values": {"electronic_permittivity": 5.69, "refractive_index": 2.39, "principal_refractive_indices": [2.315, 2.365, 2.476], "birefringence": 0.162, "reflectance_below_the_gap": 0.168, "electronic_polarisability_Å3_per_formula_unit": 33.9, "electronic_permittivity_tensor": [[6.13, 0, 0], [0, 5.59, 0], [0, 0, 5.36]], "born_charges_e": [{"site": "Ag1", "mean": 0.39, "tensor": [[0.4, 0, 0], [0, 0.34, 0], [0, 0, 0.43]]}, {"site": "Ag2", "mean": 0.4, "tensor": [[0.33, 0, 0], [0.01, 0.48, 0], [0, 0, 0.38]]}, {"site": "Nb", "mean": 1.94, "tensor": [[1.79, 0, 0], [0, 2.09, 0], [0, 0, 1.94]]}, {"site": "Te", "mean": -0.58, "tensor": [[-1.1, 0, -0.75], [0, -0.17, 0], [-0.68, 0, -0.48]]}, {"site": "S", "mean": -0.98, "tensor": [[-0.32, 0, 0], [0, -1.53, 0.8], [0, 0.79, -1.09]]}]}, "structure": {"cell": {"a": 8.4, "b": 9.036, "c": 6.126}, "sites": [["Ag", "2a", 0, 0, 0], ["Ag", "4c", 0.25, 0.25, 0.4954], ["Nb", "2a", 0, 0, 0.4981], ["Te", "4d", 0.267, 0, 0.7504], ["S", "4e", 0, 0.2091, 0.2779]], "relaxed_in": "r²SCAN+rVV10", "starting_structure": "a calculated one from the Open Quantum Materials Database"}, "ground_state": {"method": "r²SCAN+rVV10", "program": "dft", "energy_above_hull_meV_per_atom": 137, "magnetic_order": "none"}, "notes_on_the_results": {"notes": ["Where the gap without exact exchange is narrow or closed, as it is here, HSE06's electronic permittivity can be far off."]}, "run_times": {"this_property": ["HSE06 single point (8 atoms, 3×3×3 k-mesh): 16 s on 16 vCPUs (Intel Xeon).", "HSE06 DFPT permittivity and Born charges with their ground state (8 atoms, 3×3×3 k-mesh, further k-points of its own for the field's response): 3.4 min on 16 vCPUs (Intel Xeon).", "Together these used 59 vCPU-minutes."]}}